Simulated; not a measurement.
{"formula": "SmAsTe", "space_group": "Pnma", "property": "band gap", "method": {"name": "HSE06, without phonons or spin–orbit coupling, but for the values that name the coupling", "program": "our DFT code", "known_error": "We have no test on a narrow gap among heavy atoms with 4f electrons in the core, and in our tests on 56 compounds of Tl, Pb or Bi, HSE06 without spin–orbit coupling missed the measured gap by 0.5 eV on average, and was usually too wide."}, "notes": ["HSE06's band edges were sought on its k-mesh, at points where the ground state's bands lie at or near their edges, and where its own levels pointed to a narrower gap. So a place that symmetry doesn't fix is usually taken from those bands, and is only rough.", "Real 4f levels can lie within the gap, and absorb light below it.", "Coordinates of k are in the reciprocal axes of the conventional cell.", "The remaining notes are on the crystal's structure and ground state.", "Sm is calculated as trivalent, with its 4f electrons held in the core, so their moment and levels are left out. Its PAW file is pslibrary's, regenerated with an added f projector that was set by agreement with VASP.", "Sm's empty 4f level may really lie below the conduction band, and narrow the gap.", "The ground state's values with spin–orbit coupling are our DFT code's without it, plus the changes that VASP finds in r²SCAN, since our DFT code can't add it with our PAW files that hold 4f electrons in the core."], "caution": "The crystal's structure or ground state is in some doubt; see the notes after the results.", "structure": {"cell": {"a": 7.636, "b": 4.085, "c": 10.048}, "sites": [["Sm", "4c", 0.2285, 0.25, 0.1583], ["As", "4c", 0.0938, 0.25, 0.4613], ["Te", "4c", 0.0874, 0.25, 0.8516]], "relaxed_in": "r²SCAN+rVV10", "starting_structure": "a measured one from the Crystallography Open Database"}, "values": {"band_gap_eV": 0.48, "gap_type": "indirect", "valence_top_at": "near k = (0.3, 0, 0.05)", "conduction_bottom_at": "zone-boundary point k = (0.5, 0, 0.5)", "least_direct_gap_eV": 0.52, "least_direct_gap_at": "zone-boundary point k = (0.5, 0, 0.5)", "band_gap_with_spin_orbit_eV": 0.44, "least_direct_gap_with_spin_orbit_eV": 0.48}, "ground_state": {"method": "r²SCAN+rVV10", "program": "our DFT code", "energy_above_hull_meV_per_atom": 0, "band_gap_eV": 0.27, "band_gap_with_spin_orbit_eV": 0.23, "magnetic_order_without_4f_moments": "none"}, "notes_on_the_results": {"notes": ["The gap with spin–orbit coupling is HSE06's, less the 0.04 eV that the coupling takes from the gap in VASP's r²SCAN on this structure. That is only an estimate, and may be too wide, since VASP's band edges weren't searched for. The least direct gap with it is estimated in the same way. The coupling can't be added in our DFT code, since our PAW files with 4f electrons in the core are only scalar-relativistic.", "The coupling changes the ground state's gap, and its direct gaps on average, by so little that the bands are taken not to be inverted by it.", "The remaining notes are on the crystal's structure and ground state.", "Learned potentials relaxed some other structures of this formula and put them higher, and DFT didn't calculate them, so one may still be lower.", "The ground state's band edges weren't searched for again with spin–orbit coupling, so its gap with that may be too wide."]}, "run_times": {"this_property": ["Our DFT code, HSE06 single point with band energies, 2 runs (12 atoms, 72 k-points): 5.1 min (bands at 4 k-points) and 5.3 min (bands at 5 k-points) on 16 vCPUs (AMD EPYC)."]}}